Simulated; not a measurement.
{"formula": "Ca3Pt2Zn2P4", "space_group": "P-3m1", "property": "optical response and colour of a metal", "method": {"name": "r²SCAN", "program": "dft", "known_error": "In our tests on 21 metals, its reflectance near 633 nm missed the measured one by 4 percentage points in the median, but by 19 to 28 in copper, TiN and AuAl₂, and in an earlier test by 38 in VN."}, "notes": ["The spectrum is that of independent particles, without local fields or spin–orbit coupling. The free electrons' damping isn't calculated, but taken as 0.1 eV. The transitions between bands are smeared by 0.1 eV, and their lifetimes, which would smooth peaks and dips, are left out.", "The lowest plasmon is taken as the first energy at which ε₁ rises through zero with an ε₂ under 2, or under 5 if that zero is sharp. The strongest peak of energy loss can lie far higher."], "values": {"unscreened_plasma_energy_of_free_electrons_eV": 3.98, "least_unscreened_plasma_energy_over_polarisations_eV": 0.27, "polarisation_of_plasmon_and_onset": "across c", "lowest_plasmon_eV": 2.22, "interband_onset_eV": null, "width_of_clear_window_above_plasmon_eV": 0.0, "reflectance_percent": {"450 nm": 29, "550 nm": 26, "633 nm": 47, "650 nm": 48}, "permittivity_at_633_nm": {"ε1": 0.23, "ε2": 6.5}, "dip_in_reflectance": {"wavelength_nm": 520, "reflectance_percent": 23}, "interband_ε2": {"0.5 eV": 0.7, "0.75 eV": 0.51, "1 eV": 1.6, "1.25 eV": 9.5, "1.5 eV": 12, "2 eV": 5.5, "3 eV": 9.1, "5 eV": 8.5}, "colour_CIELAB": {"L*": 63, "a*": 20, "b*": 4, "C*": 21}, "sunlight_absorbed_by_an_opaque_piece_percent": 58, "daylight_through_a_10_nm_film_percent": 58, "width_of_hyperbolic_range_eV": 0.52, "absorption_of_a_small_sphere_in_water_um2_per_um3": {"400 to 700 nm": 15, "700 to 1350 nm": 7.0}, "mean_interband_ε2_from_800_to_2500_nm": 4.6}, "structure": {"cell": {"a": 4.026, "c": 15.33}, "sites": [["Ca", "1a", 0, 0, 0], ["Ca", "2c", 0, 0, 0.2773], ["Pt", "2d", "1/3", "2/3", 0.1372], ["Zn", "2d", "1/3", "2/3", 0.5591], ["P", "2d", "1/3", "2/3", 0.3953], ["P", "2d", "1/3", "2/3", 0.8587]], "relaxed_in": "r²SCAN", "starting_structure": "a calculated one, made by putting other elements into a structure from the Materials Project or the Crystallography Open Database and relaxing it with the learned potential PET-OMat"}, "ground_state": {"method": "r²SCAN", "program": "dft", "energy_above_hull_meV_per_atom": 23, "magnetic_order": "none"}, "notes_on_the_results": {"notes": ["A reflectance is a flat surface's at normal incidence, and the colour is that of its mirror reflection in daylight. They and ε are means over polarisations. The film is free-standing, and the sunlight is AM1.5G. The sphere is far smaller than the wavelength, and a value for a range is a mean over photon energy. The dip is the lowest clear local minimum from 390 to 750 nm, and its place is only rough.", "The crystal is so anisotropic that the film is calculated from the whole tensor of ε, and not from its mean. The film's value is the daylight that passes through flat grains which are much wider than the wavelength, averaged over all their orientations, for unpolarised light that falls face on. A single crystal 10 nm thick would pass 55 to 64%, depending on its orientation. A film whose grains are far smaller than its thickness would pass 59%, by Bruggeman's effective medium. We haven't tested either model of the grains against a measured film, and grains of a size between them can give a value outside both.", "The free electrons' plasma energy is 3.98 eV (4.9 across c and 0.3 along c). The plasmon is given for light polarised across c, where the crystal conducts best. That polarisation's ε₁ first rises through zero at 1.05 eV, but with an ε₂ of 5.3 that is too damped to count as a plasmon. The lowest zero that is sharp, or has little loss, is the plasmon at 2.22 eV. By axis, the lowest plasmons are: 2.22 eV (a zero at 1.05 eV is too damped) across c and none under 8 eV (a zero at 6.11 eV is too damped) along c.", "Up to 8 eV, the mean ε₂ of the transitions between bands has local peaks of 12 at 1.6 eV and 12 at 4.0 eV. For light polarised across c, the ε₂ of the transitions between bands is already over 1 at 0.3 eV, the lowest energy that is looked at, so no onset is given. But it falls under 1 higher up. Counting only energies below 5 eV, it stays there longest from 0.48 eV, and that stretch ends at 0.85 eV. It is over 1 at the plasmon, so no clear window, in which it would stay under 1, opens there.", "At 633 nm, by axis, ε is −5.1 + 8.0i across c and 11 + 3.5i along c. Depending on the polarisation, it reflects 56% across c and 30% along c, a contrast of 26 points.", "Between 0.5 and 5 eV, a small sphere of it in water absorbs with its most prominent peak at 2.12 eV, where its cross-section for each volume is 31 μm² per μm³ and ε is −2.0 + 4.5i for the polarisation that absorbs most. By 5 eV that cross-section has risen further, to 49. The sphere's plasmon needs ε₁ near −3.5 and a small ε₂.", "From 0.47 eV to 0.99 eV the crystal is hyperbolic: ε₁ is negative for one polarisation and positive for another, and in both larger in size than ε₂. The loss matters least at 0.62 eV, where ε is −46 + 10i across c and 7.3 + 0.11i along c. Its lower end is set by the positive ε₁, and just beyond it ε is 2.2 + 2.7i along c. Its upper end is set by the negative ε₁, and just beyond it ε is −3.8 + 4.5i across c."]}, "run_times": {"this_property": ["r²SCAN single point with independent-particle optics (11 atoms, 363 k-points, 144 bands, k·p interpolation between the k-points): 77 s on 4 vCPUs (AMD EPYC)."]}}